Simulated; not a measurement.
{"formula": "PrOBr", "space_group": "P4/nmm", "property": "point defect", "of": {"defect": "interstitial O"}, "method": {"name": "HSE06 supercell at one k-point, with the atoms held where r²SCAN+rVV10 left them after a search in PBEsol, and corrected for its size", "program": "VASP 6.6.1, with our DFT code for the band gap and the permittivities, and pydefect 0.10.1 for the correction"}, "notes": ["Charges from +2 to −2 were calculated, in a supercell of 48 atoms whose images lie 11.0 Å apart. There, at one mean-value k-point, away from Γ, VASP relaxed 18 defect structures with PBEsol, and then, with r²SCAN+rVV10, the best at each charge that the defect held. A relaxation stops, often at its first step in the second functional, once it is predicted to gain under 4 meV more in the first or 8 meV in the second, and that gain is counted. One that runs out of steps may have up to 50 meV left. The size correction (after Kumagai and Oba) uses a static permittivity of 10.6 to 13.8 by axis.", "A real Pr ion may take a hole itself, and turn tetravalent, so a state or level that has holes on other atoms may not be real.", "Each charge's spin was chosen at a k-point that splits degenerate levels, and in PBEsol unless another came close there, so a higher one may be the true one. Only its likeliest places were calculated, so a lower one may have been missed. Only the nearest neighbours are listed, so longer bonds may be left out.", "The remaining notes are on the crystal's structure and ground state.", "Pr is calculated as trivalent, with its 4f electrons held in the core, so their moment and levels are left out. Its PAW file is pslibrary's, regenerated with an added f projector that was set by agreement with VASP.", "Pr's filled 4f level can really lie above the anions' bands, and narrow the gap greatly.", "The gap in r²SCAN+rVV10 is usually too narrow, unless a real 4f level lies inside it."], "caution": "Some of these results are doubtful; see the notes after them.", "values": {"host_band_gap_eV": 5.53, "stable_charges": [1, 0, -1, -2], "transition_levels": [{"charges": "+1/0", "above_valence_band_eV": 0.03, "below_conduction_band_eV": 5.5}, {"charges": "0/-1", "above_valence_band_eV": 2.92, "below_conduction_band_eV": 2.61}, {"charges": "-1/-2", "above_valence_band_eV": 3.06, "below_conduction_band_eV": 2.46}]}, "structure": {"origin_choice": 2, "cell": {"a": 4.107, "c": 7.364}, "sites": [["Pr", "2c", 0.25, 0.25, 0.1613], ["O", "2a", 0.75, 0.25, 0], ["Br", "2c", 0.25, 0.25, 0.636]], "relaxed_in": "r²SCAN+rVV10", "starting_structure": "a measured one from the Crystallography Open Database"}, "ground_state": {"method": "r²SCAN+rVV10", "program": "our DFT code", "energy_above_hull_meV_per_atom": 0, "magnetic_order_without_4f_moments": "none"}, "notes_on_the_results": {"notes": ["VASP then ran HSE06 on five of the defect's structures and on the perfect cell, with the atoms held. Those are the states that were stable in r²SCAN or might become so, and the hybrid hasn't tested any other charge. The valence-band top is the perfect cell's highest level, moved by r²SCAN's step from its k-point to the true top, and the gap of 5.5 eV is HSE06's by our DFT code. The 4f electrons of Pr are held in the core, so any band edge, level or trapping that they would bring is left out.", "As the Fermi level rises through the gap, the defect's charge goes from +1 to 0, then −1, then −2. (+1/0) lies 0.03 eV above the valence-band top and 5.50 eV below the conduction-band bottom. (0/−1) lies 2.92 eV above the valence-band top and 2.61 eV below the conduction-band bottom. (−1/−2) lies 3.06 eV above the valence-band top and 2.46 eV below the conduction-band bottom.", "Counting from the valence-band top, the study from r²SCAN+rVV10's energies, in the same gap, has (+2/0) at 0.21 eV; (0/−1) at 2.86 eV; (−1/−2) at 3.31 eV.", "At a charge of −2, it has 2 Pr at 2.14 Å. At a charge of −1, with one unpaired electron and 71% of the atoms' spin on one O, it has 2 Pr at 2.35 Å, 2 Br at 2.48 Å and 1 O at 2.74 Å. At a charge of 0, it has 1 Br at 1.80 Å. At a charge of +1, with one unpaired electron and 48% of the atoms' spin on one O, it has 1 O at 1.46 Å.", "At a charge of +2, HSE06 leaves a force of 1.7 eV/Å, net of any in the perfect cell, on an atom of a localised state that misses being stable by 0.10 eV, so that state might gain up to some tenths of an eV by relaxing.", "The charge −1 is stable by only 0.07 eV, which is within this method's error, so it may not be stable at all. The level (+1/0) lies so near the valence-band top that the charge +1 may not be stable. In the study in r²SCAN, the last hole at a charge of +1 is bound hardly more deeply, if at all, than one that traps itself in the perfect crystal, which gains 0.19 eV with its self-interaction avoided. So it may belong or pass to the host, and that charge may not be stable. HSE06 often makes so wide a gap too narrow, by a few tenths of an eV or, in the widest, by over 2 eV, so levels may lie further from one edge or both than is given, and one just inside the true gap may be missed."], "on_the_method": {"known_error": "This sort of defect wasn't checked systematically, but donors' levels deeper than 0.1 eV were 0.3 eV from measured ones on average, and anion vacancies' 0.5 eV."}}, "run_times": {"this_property": ["Our DFT code, r²SCAN single point, 2 runs (6 atoms): 6 s (64 k-points) and 9 s (294 k-points) on 4 vCPUs (AMD EPYC).", "Our DFT code, r²SCAN single point with band energies, 3 runs (6 atoms): from 5 s (144 k-points, bands at 4 k-points) to 8 s (64 k-points, bands at 66 k-points) on 4 vCPUs (AMD EPYC), summing to 20 s.", "Our DFT code, HSE06 single point with band energies (6 atoms, 75 k-points, bands at 3 k-points): 34 s on 16 vCPUs (AMD EPYC).", "Our DFT code, r²SCAN DFPT Γ-point phonons, permittivity and Born charges with their ground state (6 atoms, 64 k-points, 64-point k-mesh for the field's response in a reduced basis, 288-point k-mesh for the sum of the electric susceptibility): 91 s on 4 vCPUs (AMD EPYC).", "pydefect, finite-size charge corrections, 21 runs: 2 to 4 s each on 4 vCPUs (AMD EPYC), summing to 49 s.", "Its runs, timed or not, include those on the perfect crystal, and the semilocal search for the defect's structures."]}}